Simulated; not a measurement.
{"formula": "Fe6Si", "space_group": "R-3m", "property": "relaxed structure and formation energy", "method": {"name": "r²SCAN", "program": "dft", "known_error": "On magnetic metals in our tests, it missed measured formation enthalpies by 0.08 eV per atom and volumes by 2% on average. Its competing phases and elements may have used one too. Put on one zero, their energies agreed within 0.13 meV per atom in nine of ten, but about one magnetic run in fifty ended in another state."}, "notes": ["A learned potential took the relaxation's first steps, and DFT finished it. No distortion of lower symmetry was looked for, except any that an order of spins or orbitals brings, so the crystal may be unstable against one.", "The hull is built from a list of measured and predicted phases of these elements, in the same method. Most of those were relaxed by a learned potential and then loosely by DFT, which in a few left the potential's cell as it was.", "In our tests the cohesive energies of 22 transition metals missed by 0.4 eV per atom on average, and a compound carries its elements' errors in proportion.", "The states at the Fermi level are averaged over about 0.1 eV.", "A label such as Fe1 counts that element's sites, in the structure's order.", "The formation energy is relative to ferromagnetic bcc Fe and diamond Si.", "Our list of phases has no other structure of this formula, so none was compared.", "r²SCAN puts the magnetic metals Cr, Fe and Co too low in energy beside many of their compounds, so one that has been made can seem unstable, most of all where that element is among its competing phases. In our tests, the formation energies of CoSb, Co₂P, Zr₂Co, HfCo₂, FeGe, FeSi and Cr₃Si lay about 0.1 to 0.2 eV per atom above measured ones, but those of Pt's alloys with Cr or Fe (CrPt₃, FePt, FePt₃ and Fe₃Pt) lay about as far below.", "r²SCAN can give a metal moments that are too large, or that the real one lacks, and can choose the wrong order."], "values": {"formation_energy_eV_per_atom": -0.137, "energy_above_hull_meV_per_atom": 3, "cohesive_energy_eV_per_atom": 4.8, "band_gap_eV": 0.0, "states_at_fermi_level_per_eV_per_atom": 0.64, "unenhanced_sommerfeld_coefficient_mJ_per_K2_per_mol_of_atoms": 1.52, "density_g_per_cm3": 7.5, "volume_Å3_per_atom": 11.48, "magnetic_order": "ferromagnetic", "kind_of_order_is_decided_in_this_method": true, "net_moment_μB_per_formula_unit": 14.84, "dimensions_of_bonding": 3, "is_polar": false, "nearest_neighbours_Å": {"Fe–Fe": 2.43, "Fe–Si": 2.47}, "neighbours": {"Fe1": "13 Fe (7 at 2.43 to 2.48 and 6 at 2.84 to 2.85 Å) and 1 Si at 2.47 Å", "Fe2": "11 Fe (5 at 2.43 to 2.45 and 6 at 2.84 to 2.86 Å) and 3 Si at 2.47 Å", "Fe3": "11 Fe (8 at 2.43 to 2.52 and 3 at 2.85 Å) and 3 Si at 2.82 Å", "Si": "14 Fe (8 at 2.47 and 6 at 2.82 Å)"}, "lowest_mixture_of_other_formulas": [{"formula": "Fe13Si2", "space_group": "C2/m", "share_of_atoms": 0.918, "formation_energy_eV_per_atom": -0.133, "structure_is_by_analogy": true}, {"formula": "Fe3Si", "space_group": "Pm-3n", "share_of_atoms": 0.082, "formation_energy_eV_per_atom": -0.217, "structure_is_from": "our own calculations"}], "energy_above_that_mixture_meV_per_atom": 3}, "structure": {"cell": {"a": 4.026, "c": 17.177}, "sites": [["Fe", "6c", 0, 0, 0.1437], ["Fe", "6c", 0, 0, 0.285], ["Fe", "6c", 0, 0, 0.4267], ["Si", "3a", 0, 0, 0]], "relaxed_in": "r²SCAN", "before_relaxation": {"source": "a guess, made by putting other elements into another crystal's structure, and relaxing or resizing it with learned potentials", "space_group": "R-3m", "cell": {"a": 4.013, "c": 17.242}, "sites": [["Fe", "6c", 0, 0, 0.1437], ["Fe", "6c", 0, 0, 0.2846], ["Fe", "6c", 0, 0, 0.4262], ["Si", "3a", 0, 0, 0]]}}, "notes_on_the_results": {"notes": ["The Fe₃Si in the mixture lies 15 meV per atom below a measured form, which is in space group Fm-3m (COD 9015475).", "The relaxed crystal is itself among the listed phases, one built by analogy with a form of Fe₆Ga."]}, "run_times": {"relaxation_and_ground_state": ["The learned potential PET-OMat, first guess at the structure, which DFT may not use (7 atoms): 8 s on 4 vCPUs (AMD EPYC).", "r²SCAN single point, 13 runs (7 atoms): from 7 s (675 k-points, light settings) to 21 s (1,323 k-points, spin-polarised) on 4 vCPUs (AMD EPYC), summing to 2.6 min.", "r²SCAN single point, 25 runs (spin-polarised): from 6 s (14 atoms, 392 k-points, light settings) to 31 s (28 atoms, 216 k-points, light settings) on 16 vCPUs (AMD EPYC), summing to 4.5 min.", "r²SCAN relaxation, 3 runs (spin-polarised): from 9 s (7 atoms, 500 k-points, 7 steps) to 28 s (14 atoms, 288 k-points, 9 steps) on 16 vCPUs (AMD EPYC), summing to 51 s.", "r²SCAN single point (7 atoms, 675 k-points, spin-polarised, light settings): 3.0 min on 4 vCPUs (AMD EPYC).", "r²SCAN single point (14 atoms, 392 k-points, spin-polarised, light settings): 1.9 min on 16 vCPUs (AMD EPYC).", "r²SCAN single point with band energies (7 atoms, 1,323 k-points, bands at 264 k-points, spin-polarised): 12 s on 16 vCPUs (AMD EPYC).", "Together these used 2.4 vCPU-hours."]}}